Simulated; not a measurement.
{"formula": "La2MgGaN", "space_group": "P4/mmm", "property": "electric field gradients and quadrupole couplings", "method": {"name": "r²SCAN", "program": "dft", "known_error": "In our tests on 74 crystals, 83 quadrupole couplings of various elements lay typically 10% from the measured ones, and within 25% four times in five, though small ones can be far off."}, "notes": ["The gradients are for atoms at rest. Vzz is the tensor's principal value of largest size. A coupling is the size of eQVzz/h, for the isotope's tabulated quadrupole moment Q (Stone, IAEA, INDC(NDS)-0833, 2021)."], "caution": "Some of these results are doubtful; see the notes after them.", "structure": {"cell": {"a": 5.13, "c": 4.326}, "sites": [["La", "2e", 0, 0.5, 0.5], ["Mg", "1a", 0, 0, 0], ["Ga", "1c", 0.5, 0.5, 0], ["N", "1b", 0, 0, 0.5]], "relaxed_in": "r²SCAN", "starting_structure": "a calculated one from the Alexandria database"}, "values": {"sites": {"La": {"Vzz_1e21_V_per_m2": -21.3, "asymmetry": 0.37, "isotope": "139La", "quadrupole_coupling_size_MHz": 106, "highest_NQR_line_MHz": 22.4}, "Mg": {"Vzz_1e21_V_per_m2": -3.44, "asymmetry": 0.0, "isotope": "25Mg", "quadrupole_coupling_size_MHz": 16.5, "highest_NQR_line_MHz": 4.96}, "Ga": {"Vzz_1e21_V_per_m2": -0.98, "asymmetry": 0.0, "Vzz_axis": "along c", "isotope": "69Ga", "quadrupole_coupling_size_MHz": 4.04, "highest_NQR_line_MHz": 2.02}, "N": {"Vzz_1e21_V_per_m2": 4.0, "asymmetry": 0.0, "isotope": "14N", "quadrupole_coupling_size_MHz": 1.98, "highest_NQR_line_MHz": 1.48}}}, "ground_state": {"method": "r²SCAN", "program": "dft", "energy_above_hull_meV_per_atom": 98, "magnetic_order": "none"}, "notes_on_the_results": {"notes": ["By Löwdin's projections, Ga's p orbital along the axis of Vzz holds 0.79 electrons, and the two across it 0.93 each on average. These counts move charge from anions to cations, so they compare only between sites with like neighbours, and to about 0.03 electron. In our tests an imbalance of under 0.2 electron followed the gradient poorly.", "At La, Mg and N, a coarser mesh of k-points may change the gradient by up to a quarter, or by 0.04 × 10²¹ V/m² where it is small."]}, "run_times": {"this_property": ["r²SCAN single point with electric field gradients, 2 runs (5 atoms): 22 s (1,620 k-points) and 56 s (3,328 k-points) on 4 vCPUs (Intel Xeon).", "r²SCAN single point (5 atoms, 768 k-points): 26 s on 4 vCPUs (Intel Xeon).", "Together these used 6.9 vCPU-minutes."]}}